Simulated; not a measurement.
{"formula": "Ba3AlF9", "space_group": "Pnma", "property": "point defect", "of": {"defect": "F vacancy", "site": ["F", "4c", 0.3601, 0.25, 0.6523]}, "method": {"name": "DD-RSH-CAM supercell at one k-point, with the atoms held where r²SCAN left them after a search in PBEsol, and corrected for its size", "program": "VASP 6.6.1, with our DFT code for the band gap and the permittivities, and pydefect 0.10.1 for the correction", "known_error": "Seven anion vacancies' levels were 0.2 eV from measured ones on average."}, "notes": ["The remaining notes are on the crystal's structure and ground state.", "The gap of a halide in r²SCAN is typically 25 to 35% too narrow, by our tests."], "caution": "Some of these results are doubtful; see the notes after them.", "values": {"host_band_gap_eV": 12.75, "stable_charges": [1, 0, -1], "transition_levels": [{"charges": "+1/0", "above_valence_band_eV": 9.43, "below_conduction_band_eV": 3.32}, {"charges": "0/-1", "above_valence_band_eV": 10.74, "below_conduction_band_eV": 2.01}]}, "structure": {"cell": {"a": 10.072, "b": 5.543, "c": 14.835}, "sites": [["Ba", "4c", 0.053, 0.25, 0.1015], ["Ba", "4c", 0.1699, 0.25, 0.5429], ["Ba", "4c", 0.2653, 0.25, 0.8202], ["Al", "4c", 0.4788, 0.25, 0.1682], ["F", "4c", 0.1381, 0.25, 0.275], ["F", "4c", 0.3281, 0.25, 0.1011], ["F", "4c", 0.3601, 0.25, 0.6523], ["F", "8d", 0.0458, 0.0179, 0.4071], ["F", "8d", 0.0812, 0.5192, 0.7413], ["F", "8d", 0.1491, 0.0032, 0.9567]], "relaxed_in": "r²SCAN", "starting_structure": "a measured one from the Crystallography Open Database"}, "ground_state": {"method": "r²SCAN", "program": "our DFT code", "energy_above_hull_meV_per_atom": 8, "magnetic_order": "none"}, "notes_on_the_results": {"notes": ["Charges from +1 to −1 were calculated, in a supercell of 104 atoms whose images lie 11.1 Å apart. There, at one mean-value k-point, away from Γ, VASP relaxed eight defect structures with PBEsol, and then, with r²SCAN, the best at each charge that the defect held. A relaxation stops, often at its first step in the second functional, once it is predicted to gain under 4 meV more in the first or 8 meV in the second, and that gain is counted. One that runs out of steps may have up to 50 meV left. The size correction (after Kumagai and Oba) uses a static permittivity of 8 to 55 by axis. Of three sites it is on the one that is lowest at a charge of +1, by 0.53 and 0.80 eV in PBEsol. Its other charges were started only there, and on another site its levels may differ. Of the six sites that F has, only three were calculated.", "VASP then ran DD-RSH-CAM on three of the defect's structures and on the perfect cell, with the atoms held. Those are the states that were stable in r²SCAN or might become so, and the hybrid hasn't tested any other charge. The valence-band top is the perfect cell's highest level, moved by r²SCAN's step from its k-point to the true top, and the gap of 12.7 eV is DD-RSH-CAM's by our DFT code. DD-RSH-CAM's share of exact exchange falls from 100% at short range to 44% at long range, which is the inverse of the crystal's electronic permittivity, and is half way between at 0.3 Å.", "As the Fermi level rises through the gap, the defect's charge goes from +1 to 0, then −1. (+1/0) lies 9.43 eV above the valence-band top and 3.32 eV below the conduction-band bottom. (0/−1) lies 10.74 eV above the valence-band top and 2.01 eV below the conduction-band bottom.", "Counting from the valence-band top, the study from r²SCAN's energies, in HSE06's gap of 8.9 eV, has (+1/0) at 6.67 eV; (0/−1) at 7.99 eV. That puts (+1/0) 2.28 eV and (0/−1) 0.96 eV below HSE06's conduction-band bottom.", "At a charge of +1, its 4 nearest Ba (at first 2.51 to 3.00 Å away) move by up to 0.2 Å outwards. At a charge of 0, with one unpaired electron and 82% of the atoms' spin on four Ba, its 4 nearest Ba (at first 2.51 to 3.00 Å away) move about 0.05 Å outwards. At a charge of −1, its 4 nearest Ba (at first 2.51 to 3.00 Å away) move by under 0.05 Å on average.", "In the study in r²SCAN, the last electron at a charge of −1 is bound hardly more deeply, if at all, than one that traps itself in the perfect crystal, which gains 0.82 eV with its self-interaction avoided. So it may belong or pass to the host, and that charge may not be stable. In our tests on seven alkali halides, DD-RSH-CAM's gap was within 0.45 eV of the measured one in five, and 0.8 and 1.3 eV too wide in the two fluorides. So this gap may be too wide, and levels may lie nearer one edge or both than is given."]}, "run_times": {"this_property": ["Our DFT code, r²SCAN DFPT permittivity and Born charges with their ground state (52 atoms, 12 k-points, further k-points of its own for the field's response): 57 s on 16 vCPUs (AMD EPYC).", "Our DFT code, RPA@r²SCAN dielectric matrix at one q-point with its ground state (52 atoms, 2 k-points, 3,455 empty bands, 100 eV screening cutoff): 3.3 min on 16 vCPUs (AMD EPYC).", "Our DFT code, DD-RSH-CAM single point (52 atoms, 8 k-points): 2.6 min on 32 vCPUs (Intel Xeon).", "Our DFT code, r²SCAN single point (52 atoms, 12 k-points): 26 s on 4 vCPUs (AMD EPYC).", "Our DFT code, HSE06 single point (52 atoms, 8 k-points): 2.5 min on 32 vCPUs (AMD EPYC).", "Our DFT code, r²SCAN single point with band energies (52 atoms, 30 k-points, bands at 4 k-points): 21 s on 16 vCPUs (AMD EPYC).", "Our DFT code, r²SCAN DFPT Γ-point phonons, permittivity and Born charges with their ground state (52 atoms, 12 k-points, further k-points of its own for the field's response): 3.6 min on 16 vCPUs (AMD EPYC).", "pydefect, finite-size charge corrections, 9 runs: 2 to 6 s each on 4 vCPUs, summing to 33 s.", "Its runs, timed or not, include those on the perfect crystal, and the semilocal search for the defect's structures."]}}